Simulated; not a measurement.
{"formula": "Rb2TaBr5Cl", "space_group": "I4mm", "property": "effective masses", "method": {"name": "r²SCAN+rVV10 without spin–orbit coupling or phonons, as the bare bands' conductivity masses, averaged over each edge's carriers at 300 K", "program": "The DFT code and BoltzTraP2 26.3.1", "known_error": "We have no test on magnets or on bands as narrow as its holes', whose masses depend strongly on the functional, and whose real carriers often hop as small polarons."}, "notes": ["A carrier's mass is the harmonic mean over directions.", "The distance to the next band is the least at one k-point, among the states within 0.1 eV of the edge.", "The masses are averaged over magnetic domains.", "Spin–orbit coupling on its heavy atoms can change the masses markedly.", "The moments are held in their order, which a real crystal may have lost at 300 K. Another order, even of nearly the same energy, can halve or double a heavy mass.", "Values are capped at 50 mₑ. A heavier mass is only rough, and the interpolation's noise can make it far too light.", "The remaining notes are on the crystal's structure and ground state.", "Without a U, the gap in r²SCAN+rVV10 of a compound with moments on an open d shell can be several times too narrow.", "The magnetic orders were compared without spin–orbit coupling, which is strong on Ta, and can change which is lowest.", "r²SCAN+rVV10 can choose the wrong magnetic order, or give one to a crystal that really has none."], "caution": "Some of these results are doubtful; see the notes after them.", "structure": {"cell": {"a": 7.603, "c": 9.796}, "sites": [["Rb", "4b", 0, 0.5, 0], ["Ta", "2a", 0, 0, 0.2476], ["Br", "2a", 0, 0, 0.5052], ["Br", "8c", 0.2412, 0.2412, 0.2501], ["Cl", "2a", 0, 0, 0.0069]], "relaxed_in": "r²SCAN+rVV10", "starting_structure": "a calculated one from the Alexandria database"}, "values": {"electron_mass_mₑ": 1.6, "electron_masses_by_direction_mₑ": {"in the ab plane": 1.9, "along c": 1.1}, "electron_density_of_states_mass_mₑ": 2.4, "effective_density_of_conduction_states_at_300_K_per_cm3": 9.5e+19, "distance_to_the_next_conduction_band_of_its_spin_eV": 0.05, "hole_mass_mₑ": 19, "hole_masses_by_direction_mₑ": {"in the ab plane": 13, "along c": "over 50"}, "hole_density_of_states_mass_mₑ": 10, "effective_density_of_valence_states_at_300_K_per_cm3": 7.9e+20, "distance_to_the_next_valence_band_of_its_spin_eV": 2.09}, "ground_state": {"method": "r²SCAN+rVV10", "program": "dft", "energy_above_hull_meV_per_atom": 0, "magnetic_order": "antiferromagnetic"}, "notes_on_the_results": {"notes": ["Holes: 13.4 mₑ in the ab plane and 90 along c, with a harmonic mean of 18.7. Their density-of-states mass, with all bands and valleys, is 10.0 mₑ. At the edge's own wavevector, the next band of its spin lies 2.16 eV lower. Among the states within 0.1 eV of the edge, that vertical distance falls to about 2.09 eV.", "The gap of these bands, 0.45 eV, is well under HSE06's, 1.36, so their edges may be other states than the real ones, or have other shapes.", "The magnetic cell is twice as large as the crystal's primitive cell. That folds the bands, so the next band can be the same one, brought from another wavevector."]}, "run_times": {"this_property": ["r²SCAN+rVV10 single point with band energies, 5 runs (18 atoms, 64 k-points, spin-polarised): from 21 s (bands at 26 k-points) to 2.8 min (bands at 320 k-points) on 16 vCPUs (Intel Xeon), summing to 7.4 min.", "BoltzTraP2, band interpolation and Boltzmann transport (18 atoms, 8 bands, 314 irreducible k-points): 2 s on 4 vCPUs (AMD EPYC).", "Together these used 2.0 vCPU-hours."]}}